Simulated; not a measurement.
{"formula": "SrAu4", "space_group": "C2/m", "property": "optical response and colour of a metal", "method": {"name": "r²SCAN", "program": "dft", "known_error": "In our tests on 21 metals, its reflectance near 633 nm missed the measured one by 4 percentage points in the median, but by 19 to 28 in copper, TiN and AuAl₂, and in an earlier test by 38 in VN."}, "notes": ["The spectrum is that of independent particles, without local fields or spin–orbit coupling. The free electrons' damping isn't calculated, but taken as 0.1 eV. The transitions between bands are smeared by 0.1 eV, and their lifetimes, which would smooth peaks and dips, are left out.", "A reflectance is a flat surface's at normal incidence, and the colour is that of its mirror reflection in daylight. They and ε are means over polarisations. The film is free-standing and has that mean ε, and the sunlight is AM1.5G. The sphere is far smaller than the wavelength, and a value for a range is a mean over photon energy.", "r²SCAN puts the filled d bands of Au too high, so any transitions from them begin too low, in a true metal by some tenths of an eV.", "The lowest plasmon is taken as the first energy at which ε₁ rises through zero with an ε₂ under 2, or under 5 if that zero is sharp. The strongest peak of energy loss can lie far higher. Over 8 eV ε₁ often grazes zero, so the plasmon can be many eV wide, and another zero could have counted. Its energy hasn't been tested against measurement."], "values": {"unscreened_plasma_energy_of_free_electrons_eV": 5.43, "least_unscreened_plasma_energy_over_polarisations_eV": 4.97, "polarisation_of_plasmon_and_onset": "in the direction in which the crystal conducts best", "lowest_plasmon_eV": 8.89, "interband_onset_eV": null, "reflectance_percent": {"450 nm": 51, "550 nm": 53, "633 nm": 59, "650 nm": 59}, "permittivity_at_633_nm": {"ε1": -6.4, "ε2": 12}, "interband_ε2": {"0.5 eV": 27, "0.75 eV": 37, "1 eV": 19, "1.25 eV": 14, "1.5 eV": 19, "2 eV": 11, "3 eV": 6.7, "5 eV": 5.4}, "plasmonic_quality_−ε1/ε2_at_633_nm": 0.52, "colour_CIELAB": {"L*": 79, "a*": 1, "b*": 4, "C*": 4}, "sunlight_absorbed_by_an_opaque_piece_percent": 39, "daylight_through_a_10_nm_film_percent": 37, "width_of_hyperbolic_range_eV": 0.0, "absorption_of_a_small_sphere_in_water_um2_per_um3": {"400 to 700 nm": 27, "700 to 1350 nm": 7.3}, "mean_interband_ε2_from_800_to_2500_nm": 23}, "structure": {"cell": {"a": 5.183, "b": 8.878, "c": 5.235, "beta": 112.56}, "sites": [["Sr", "2a", 0, 0, 0], ["Au", "8j", 0.1043, 0.3408, 0.2847]], "relaxed_in": "r²SCAN", "starting_structure": "a calculated one from the Alexandria database"}, "ground_state": {"method": "r²SCAN", "program": "dft", "energy_above_hull_meV_per_atom": 57, "magnetic_order": "none"}, "notes_on_the_results": {"notes": ["The free electrons' plasma energy is 5.43 eV (6.2 along c, 5.0 perpendicular to the bc plane and 5.0 along b). The plasmon is given for light polarised in the direction in which the crystal conducts best. That polarisation's ε₁ first rises through zero at 6.69 eV, but with an ε₂ of 2.8 that is too damped to count as a plasmon. With such a loss a zero counts only if its width is under a fifth of its energy, and this one's width is 4.52 eV. The lowest zero that is sharp, or has little loss, is the plasmon at 8.89 eV.", "Up to 8 eV, the mean ε₂ of the transitions between bands has local peaks of 37 at 0.7 eV and 19 at 1.5 eV. For light polarised in the direction in which the crystal conducts best, the ε₂ of the transitions between bands is already over 1 at 0.3 eV, the lowest energy that is looked at, so no onset is given. A clear window, in which it stays under 1 just above the plasmon, is looked for only where the plasmon lies under 5 eV.", "At 633 nm, by axis, ε is −16 + 11i along c, −2.6 + 9.3i perpendicular to the bc plane and −0.98 + 16i along b. Depending on the polarisation, the reflectance runs from 48 to 76%, a contrast of 29 points by the unrounded values.", "The absorption of a small sphere of it in water has no strong, clear peak between 0.5 and 5 eV, but rises to 67 μm² per μm³ by 5 eV. The sphere's plasmon needs ε₁ near −3.5 and a small ε₂.", "From 2.80 eV to 6.17 eV, ε₁ is negative for one polarisation and positive for another, and that is the widest of several such stretches. But to count as hyperbolic it has to be larger in size than ε₂ in both, and no such range is 0.05 eV wide. Within that stretch it comes nearest at 4.38 eV, where ε is −1.3 + 5.5i at 6° from c and 1.6 + 6.5i nearly perpendicular to the bc plane."]}, "run_times": {"this_property": ["r²SCAN single point with independent-particle optics (5 atoms, 525 k-points, 82 bands, k·p interpolation between the k-points): 95 s on 4 vCPUs (AMD EPYC)."]}}